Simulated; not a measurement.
{"formula": "Ce2UAs2N2", "space_group": "C2/m", "property": "Bader charges", "method": {"name": "r²SCAN, with Bader's analysis of the density", "program": "our DFT code", "known_error": "In our tests on over 100 crystals, our DFT code's and VASP's mean charges of an element differed by 0.01 e in the median, and by about 0.3 e at most, in perchlorates, where our DFT code's match a calculation with all the electrons."}, "notes": ["A Bader charge is not an oxidation state: in a salt it's usually smaller, and in an alloy it also counts how the atoms share the space.", "Our own script averages the atoms' charges, and gives any maximum of the density on a bond between two like atoms of a non-metal or metalloid to those atoms.", "Electrons between the atoms, as in an electride, count as an atom's unless the density has a maximum there.", "The values leave out spin–orbit coupling.", "The remaining notes are on the crystal's structure and ground state.", "r²SCAN leaves the 4f electron of trivalent Ce at the Fermi level, which can make an insulator a metal. A partly filled 4f shell has several states in r²SCAN, and a calculation can end in one that is up to 0.1 eV per atom above the lowest.", "In our tests against measurement, r²SCAN bound U₂N₃ too strongly, by 0.12 to 0.15 eV per atom, though it had UN's formation energy right.", "DFT can miss strong correlation in the 5f bands of uranium, so the real states at the Fermi level may be quite different.", "r²SCAN can give a metal moments that are too large, or that the real one lacks, and can choose the wrong order."], "caution": "The crystal's structure or ground state is in some doubt; see the notes after the results.", "values": {"mean_charges_e": {"Ce": 1.83, "U": 2.1, "As": -1.4, "N": -1.48}, "mean_basin_volumes_Å3": {"Ce": 20.0, "U": 17.7, "As": 30.4, "N": 13.9}}, "structure": {"cell": {"a": 11.833, "b": 4.043, "c": 7.117, "beta": 120.76}, "sites": [["Ce", "4i", 0.1876, 0, 0.7281], ["U", "2a", 0, 0, 0], ["As", "4i", 0.4391, 0, 0.6751], ["N", "4i", 0.1832, 0, 0.079]], "relaxed_in": "r²SCAN", "starting_structure": "a calculated one from the Alexandria database"}, "ground_state": {"method": "r²SCAN", "program": "our DFT code", "energy_above_hull_meV_per_atom": 34, "magnetic_order": "antiferromagnetic"}, "notes_on_the_results": {"notes": ["The remaining notes are on the crystal's structure and ground state.", "Spin–orbit coupling takes the ground state's density of states at the Fermi level from 0.31 to 0.80 per eV per atom. So large a change may come from a sharp peak, and is then unreliable."]}, "run_times": {"this_property": ["Our DFT code, r²SCAN single point with Bader charges (28 atoms, 144 k-points, spin-polarised): 7.2 min on 16 vCPUs (Intel Xeon)."]}}